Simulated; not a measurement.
{"formula": "Sr2Pd3ZnAs4", "space_group": "P-4m2", "property": "Bader charges", "method": {"name": "r²SCAN, with Bader's analysis of the density", "program": "our DFT code", "known_error": "In our tests on over 100 crystals, our DFT code's and VASP's mean charges of an element differed by 0.01 e in the median, and by about 0.3 e at most, in perchlorates, where our DFT code's match a calculation with all the electrons."}, "notes": ["Sites are numbered by element in the order of the structure's list, and are given only where an element's atoms differ by 0.05 e or more.", "A Bader charge is not an oxidation state: in a salt it's usually smaller, and in an alloy it also counts how the atoms share the space.", "Our own script averages the atoms' charges, and gives any maximum of the density on a bond between two like atoms of a non-metal or metalloid to those atoms.", "Electrons between the atoms, as in an electride, count as an atom's unless the density has a maximum there."], "structure": {"cell": {"a": 4.408, "c": 10.36}, "sites": [["Sr", "2g", 0, 0.5, 0.2552], ["Pd", "1a", 0, 0, 0], ["Pd", "2g", 0, 0.5, 0.6201], ["Zn", "1b", 0.5, 0.5, 0], ["As", "1c", 0.5, 0.5, 0.5], ["As", "1d", 0, 0, 0.5], ["As", "2g", 0, 0.5, 0.8641]], "relaxed_in": "r²SCAN", "starting_structure": "a calculated one from the Alexandria database"}, "values": {"mean_charges_e": {"Sr": 1.43, "Pd": -0.44, "Zn": 0.45, "As": -0.5}, "charges_of_unlike_sites_e": {"Pd1": -0.4, "Pd2": -0.46, "As1": -0.25, "As2": -0.23, "As3": -0.75}, "mean_basin_volumes_Å3": {"Sr": 18.4, "Pd": 20.3, "Zn": 15.2, "As": 22.1}}, "ground_state": {"method": "r²SCAN", "program": "our DFT code", "energy_above_hull_meV_per_atom": 41, "magnetic_order": "none"}, "run_times": {"this_property": ["Our DFT code, r²SCAN single point with Bader charges (10 atoms, 432 k-points): 38 s on 4 vCPUs (AMD EPYC)."]}}